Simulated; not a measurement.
{"formula": "RbVO2(SO4)·3H2O", "space_group": "P2_1", "property": "relaxed structure and formation energy", "method": {"name": "r²SCAN", "program": "dft", "known_error": "On oxides and halides in our tests, it missed measured formation enthalpies by 0.07 eV per atom and volumes by 1% on average. Its competing phases and elements may have used any of our builds. Put on one zero, their energies agreed within 0.13 meV per atom in nine of ten, but about one magnetic run in fifty ended in another state."}, "notes": ["A learned potential took the relaxation's first steps, and DFT finished it. No distortion of lower symmetry was looked for, except any that an order of spins or orbitals brings, so the crystal may be unstable against one.", "The hull is built from a list of measured and predicted phases of these elements, in the same method. Most of those were relaxed by a learned potential and then loosely by DFT, which in a few left the potential's cell as it was.", "In our tests the cohesive energies of 22 transition metals missed by 0.4 eV per atom on average, and a compound carries its elements' errors in proportion.", "The formation energy leaves out zero-point energy, which matters with so much hydrogen.", "A label such as H1 counts that element's sites, in the structure's order.", "Our list of phases has no other structure of this formula, so none was compared.", "In a chromate or an alkali metal's vanadate, the gap in r²SCAN can be too wide, as four were by 15 to 23% in our tests."], "values": {"formation_energy_eV_per_atom": -1.562, "energy_above_hull_meV_per_atom": 4, "cohesive_energy_eV_per_atom": 4.23, "band_gap_eV": 3.3, "gap_is_direct": false, "least_direct_gap_eV": 3.33, "density_g_per_cm3": 2.71, "volume_Å3_per_atom": 10.86, "magnetic_order": "none", "dimensions_of_bonding": 3, "is_polar": true, "nearest_neighbours_Å": {"H–O": 0.97, "S–O": 1.45, "V–O": 1.61, "Rb–O": 2.89}, "neighbours": {"Rb": "10 O at 2.89 to 3.19 Å [1 more O at 3.50 Å]", "V": "6 O (2 at 1.61 to 1.65 and 4 at 1.99 to 2.29 Å, the nearest two 104° apart) [VO₆ octahedron, uneven bonds, angles 76 to 104°]", "H1 and H2": "1 O at 0.98 to 1.00 Å, facing 1 O at 1.64 to 1.75 Å (O–H···O 174 to 177°)", "H3, H4 and H6": "1 O at 0.97 to 0.98 Å, facing 1 O at 1.80 to 1.86 Å (O–H···O 152 to 171°)", "H5": "1 O at 0.97 Å, facing 1 O at 2.10 Å (O–H···O 163°)", "S": "4 O (1 at 1.45, 1 at 1.46 and 2 at 1.51 Å)", "O1": "1 V at 1.61 Å and 2 Rb at 3.02 Å", "O2 and O5": "2 H at 0.97 to 1.00 Å (104 to 109° apart), 1 V at 2.16 to 2.29 Å and 1 Rb at 2.97 to 3.12 Å", "O3": "1 V at 1.65 Å and 1 Rb at 3.07 Å", "O4 and O7": "1 S at 1.51 Å, 1 V at 1.99 Å (S–O–V 131 to 132°) and 1 Rb at 2.98 to 3.19 Å", "O6": "2 H at 0.97 and 0.98 Å (105° apart) and 1 Rb at 3.05 Å", "O8 and O9": "1 S at 1.45 to 1.46 Å and 1 Rb at 2.89 to 2.99 Å"}, "shortest_distances_of_other_pairs_Å": {"Rb–V": 3.73}, "lowest_mixture_of_other_formulas": [{"formula": "H2O", "space_group": "Cmc2_1", "share_of_atoms": 0.5, "formation_energy_eV_per_atom": -1.045, "structure_is_from": "the Materials Project"}, {"formula": "RbVO2(SO4)", "space_group": "P2_12_12_1", "share_of_atoms": 0.5, "formation_energy_eV_per_atom": -2.088, "structure_is_from": "the Materials Project"}], "energy_above_that_mixture_meV_per_atom": 4}, "structure": {"cell": {"a": 6.217, "b": 9.854, "c": 6.709, "beta": 108.01}, "sites": [["Rb", "2a", 0.1933, -0.0026, 0.1858], ["V", "2a", 0.1196, 0.3441, 0.3781], ["H", "2a", 0.0259, 0.11, 0.6513], ["H", "2a", 0.191, 0.612, 0.2665], ["H", "2a", 0.2755, 0.5536, 0.6914], ["H", "2a", 0.3176, 0.4204, 0.8173], ["H", "2a", 0.3909, 0.688, 0.0752], ["H", "2a", 0.4663, 0.1974, 0.6925], ["S", "2a", 0.4182, 0.8482, 0.7333], ["O", "2a", 0.0427, 0.2898, 0.1408], ["O", "2a", 0.066, 0.5547, 0.2842], ["O", "2a", 0.1785, 0.2055, 0.5218], ["O", "2a", 0.1829, 0.8759, 0.589], ["O", "2a", 0.2202, 0.4607, 0.6883], ["O", "2a", 0.38, 0.7091, 0.2129], ["O", "2a", 0.4374, 0.3908, 0.3995], ["O", "2a", 0.4447, 0.7032, 0.7822], ["O", "2a", 0.4672, 0.9322, 0.9198]], "relaxed_in": "r²SCAN", "before_relaxation": {"source": "a calculated one from the Materials Project", "space_group": "P2_1", "cell": {"a": 6.3, "b": 10.129, "c": 6.776, "beta": 108.05}, "sites": [["Rb", "2a", 0.1965, 0, 0.1854], ["V", "2a", 0.1167, 0.3472, 0.3831], ["H", "2a", 0.0287, 0.1098, 0.657], ["H", "2a", 0.1893, 0.6098, 0.2629], ["H", "2a", 0.2722, 0.5579, 0.6915], ["H", "2a", 0.3098, 0.4269, 0.8205], ["H", "2a", 0.3792, 0.6991, 0.0728], ["H", "2a", 0.4702, 0.2023, 0.6956], ["S", "2a", 0.4222, 0.8463, 0.7328], ["O", "2a", 0.0386, 0.288, 0.1453], ["O", "2a", 0.0634, 0.5536, 0.2804], ["O", "2a", 0.1775, 0.2124, 0.5367], ["O", "2a", 0.1895, 0.8799, 0.5915], ["O", "2a", 0.2151, 0.4668, 0.6898], ["O", "2a", 0.3727, 0.709, 0.2146], ["O", "2a", 0.4343, 0.3895, 0.3991], ["O", "2a", 0.4413, 0.7032, 0.7731], ["O", "2a", 0.4767, 0.9237, 0.9241]]}}, "notes_on_the_results": {"notes": ["Through its 6 O, V shares corners with 2 S. Through its 4 O, S shares corners with 2 V. That count leaves out Rb.", "The formation energy is relative to bcc Rb, bcc V, H₂ molecules, orthorhombic S₈ and O₂ molecules.", "The relaxed crystal is itself among the listed phases, one from the Materials Project, and the Materials Project or the COD lists a sample in its space group.", "No moments survive from a start with parallel spins.", "The band gap is indirect, from a point near k = (0.19, 0, −0.48) to the zone-boundary point k = (0.5, 0, 0). The least direct gap lies at the zone-boundary point k = (0.5, 0, 0). Here k is in the reciprocal axes of the conventional cell."]}, "run_times": {"relaxation_and_ground_state": ["The learned potential PET-OMat, first guess at the structure, which DFT may not use (36 atoms): 14 s on 4 vCPUs (AMD EPYC).", "r²SCAN single point, 2 runs (36 atoms): 13 s (24 k-points, spin-polarised) and 26 s (100 k-points) on 16 vCPUs (AMD EPYC).", "r²SCAN relaxation (36 atoms, 24 k-points, 8 steps): 17 s on 16 vCPUs (AMD EPYC).", "r²SCAN single point with band energies, 3 runs (36 atoms, 24 k-points): from 13 s (bands at 20 k-points) to 27 s (bands at 88 k-points) on 16 vCPUs (AMD EPYC), summing to 54 s.", "Together these used 30 vCPU-minutes."]}}